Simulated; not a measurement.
{"formula": "Tb2Ni2Sn", "space_group": "P4/mbm", "property": "orbital make-up of the electronic states", "method": {"name": "r²SCAN, with Löwdin's projections of the states", "program": "our DFT code", "known_error": "In our tests on 61 crystals, our DFT code and VASP agreed within 0.05 eV on a centre and 1 point on a share nine times in ten, but another choice of orbitals often changes a share by 10 to 60% of itself, and typically moves a centre by 0.1 eV, or by 0.3 for an early metal's d and 0.7 for a metal's p."}, "notes": ["Our DFT code projects the states on free atoms' orbitals, made orthogonal by Löwdin's method, and our own script averages over energy, so counts and shares are approximate.", "A shell's centre is the mean energy of the middle 80% of its filled states, over all its element's atoms, and its marks are the means around their 10% and 90% points. Its count includes its share of the bonds, so a formally empty shell has one too.", "Energies are from the Fermi level, and states are counted down to −12 eV, or −17 for Tb 5d, Sn 5s and Sn 5p. A shell may have gaps between its marks, so its centre is a mean and needn't be a level. Weight in a distant band can pull a mark far out, and the centre too.", "Densities of states are of both spins, and are converged to about 5%, except beside narrow peaks and in dips. Those at the Fermi level are averaged over about 0.1 eV, so beside a steep edge they take in its tail.", "The rest of the states lies in shells that aren't named, such as most elements' outer s, or in no orbital, as between the atoms. Most metals' empty p shells aren't projected on, so their neighbours' counts and shares take in part of that weight.", "The d shell of Tb is wide enough to take in part of the neighbours' states, so its weight in the filled states and at the Fermi level can be too high.", "These states are calculated without spin–orbit coupling, which would split Sn 5p.", "The remaining notes are on the crystal's structure and ground state.", "A real form can lie above another if it is made at high pressure or temperature. DFT can also misrank two forms, as r²SCAN puts rutile above anatase, and hcp Co above bcc.", "Tb is calculated as trivalent, with its 4f electrons held in the core, so their moment and levels are left out. Its PAW file is pslibrary's, regenerated with an added f projector that was set by agreement with VASP.", "The ground state's values with spin–orbit coupling are our DFT code's without it, plus the changes that VASP finds in r²SCAN, since our DFT code can't add it with our PAW files that hold 4f electrons in the core."], "caution": "The crystal's structure or ground state is in some doubt; see the notes after the results.", "structure": {"cell": {"a": 7.328, "c": 3.673}, "sites": [["Tb", "4g", 0.1758, 0.6758, 0], ["Ni", "4h", 0.381, 0.881, 0.5], ["Sn", "2b", 0, 0, 0.5]], "relaxed_in": "r²SCAN", "starting_structure": "a calculated one from the Materials Project"}, "values": {"filled_shells": {"Tb 5d": {"electrons_per_atom": 2.3, "centre_eV": -2.37, "lower_mark_eV": -5.2, "upper_mark_eV": -0.5}, "Ni 3d": {"electrons_per_atom": 8.9, "centre_eV": -1.76, "lower_mark_eV": -2.7, "upper_mark_eV": -0.9}, "Sn 5s": {"electrons_per_atom": 1.4, "centre_eV": -7.82, "lower_mark_eV": -8.7, "upper_mark_eV": -4.4}, "Sn 5p": {"electrons_per_atom": 2.9, "centre_eV": -2.75, "lower_mark_eV": -4.6, "upper_mark_eV": -0.6}}, "states_at_the_fermi_level_per_eV_per_atom": 0.55, "mean_states_per_eV_per_atom_in_ranges_from_the_fermi_level": {"−1.5 to 0 eV": 1.28, "−0.3 to 0 eV": 0.56, "0 to 0.3 eV": 0.67, "0 to 1.5 eV": 0.55}, "shares_at_the_fermi_level_percent": {"Tb 5d": 41, "Ni 3d": 28, "Sn 5p": 14, "Sn 5s": 1, "the rest": 16}, "states_at_the_fermi_level_per_eV_per_atom_of_its_element": {"Tb 5d": 0.56, "Ni 3d": 0.38, "Sn 5s": 0.028, "Sn 5p": 0.38}}, "ground_state": {"method": "r²SCAN", "program": "our DFT code", "energy_above_hull_meV_per_atom": 21, "magnetic_order_without_4f_moments": "none"}, "notes_on_the_results": {"notes": ["Within 1.5 eV of the Fermi level the density of states, per eV and atom and averaged over about 0.1 eV, is highest (3.01) at −1.35 eV. It stays above half of that from −2.78 to −1.07 eV, which reaches beyond those 1.5 eV. Within 1.5 eV of the Fermi level it is lowest (0.36) at +1.15 eV.", "The remaining notes are on the crystal's structure and ground state.", "Another structure of this formula, one from the Materials Project in space group Immm, lies 8 meV per atom below the crystal."]}, "run_times": {"this_property": ["Our DFT code, r²SCAN single point with density of states (10 atoms, 250 k-points, 1,458-point k-mesh for the density of states): 26 s on 16 vCPUs (AMD EPYC)."]}}